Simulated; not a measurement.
{"formula": "LiCaAlN2", "space_group": "P2_1/c", "property": "Bader charges", "method": {"name": "r²SCAN, with Bader's analysis of the density", "program": "our DFT code", "known_error": "In our tests on over 100 crystals, our DFT code's and VASP's mean charges of an element differed by 0.01 e in the median, and by about 0.3 e at most, in perchlorates, where our DFT code's match a calculation with all the electrons."}, "notes": ["A Bader charge is not an oxidation state: in a salt it's usually smaller, and in an alloy it also counts how the atoms share the space.", "Our own script averages the atoms' charges, and gives any maximum of the density on a bond between two like atoms of a non-metal or metalloid to those atoms.", "The remaining notes are on the crystal's structure and ground state.", "The gap in r²SCAN is typically 20 to 30% too narrow, by our tests."], "structure": {"cell": {"a": 5.751, "b": 6.845, "c": 5.783, "beta": 90.19}, "sites": [["Li", "4e", 0.132, 0.099, 0.0913], ["Ca", "4e", 0.4723, 0.1284, 0.759], ["Al", "4e", 0.1205, 0.6397, 0.0736], ["N", "4e", 0.2116, 0.1067, 0.4344], ["N", "4e", 0.2314, 0.647, 0.3928]], "relaxed_in": "r²SCAN", "starting_structure": "a calculated one from the Materials Project"}, "values": {"mean_charges_e": {"Li": 0.85, "Ca": 1.44, "Al": 2.43, "N": -2.36}, "mean_basin_volumes_Å3": {"Li": 3.0, "Ca": 11.9, "Al": 4.0, "N": 19.0}}, "ground_state": {"method": "r²SCAN", "program": "our DFT code", "energy_above_hull_meV_per_atom": 0, "magnetic_order": "none"}, "run_times": {"this_property": ["Our DFT code, r²SCAN single point with Bader charges (20 atoms, 200 k-points): 11 s on 16 vCPUs (AMD EPYC)."]}}